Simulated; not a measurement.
{"formula": "Hg3Al2Se6", "space_group": "R3", "property": "electric field gradients and quadrupole couplings", "method": {"name": "r²SCAN+rVV10", "program": "dft", "known_error": "These runs use's own PAW data, which differ from the ground state's."}, "notes": ["The gradients are for atoms at rest. Vzz is the tensor's principal value of largest size. A coupling is the size of eQVzz/h, for the isotope's tabulated quadrupole moment Q (Stone, IAEA, INDC(NDS)-0833, 2021). A site's number counts its element's sites in the structure's order.", "Spin–orbit coupling is left out, which can move the gradients at and beside Hg. In our tests it moved some heavy elements' by next to nothing, and Bi's in Bi₂Se₃ by over half.", "We haven't compared a gradient at Hg with measurement, so the known error doesn't cover it.", "The remaining notes are on the crystal's structure and ground state.", "Without spin–orbit coupling, a narrow gap in r²SCAN+rVV10 of a compound of Sb, Te, Hg or Tl can be too wide as well as too narrow."], "values": {"sites": {"Hg": {"Vzz_1e21_V_per_m2": -18.9, "asymmetry": 0.46, "Vzz_axis": "at 13° to its shortest bond (to Se)", "isotope": "201Hg", "quadrupole_coupling_size_MHz": 177, "highest_NQR_line_MHz": 91.4}, "Al1": {"Vzz_1e21_V_per_m2": -0.4, "asymmetry": 0.0, "isotope": "27Al", "quadrupole_coupling_size_MHz": 1.43, "highest_NQR_line_MHz": 0.428}, "Al2": {"Vzz_1e21_V_per_m2": -0.56, "asymmetry": 0.0, "isotope": "27Al", "quadrupole_coupling_size_MHz": 1.98, "highest_NQR_line_MHz": 0.595}, "Se1": {"Vzz_1e21_V_per_m2": 4.84, "asymmetry": 0.0}, "Se2": {"Vzz_1e21_V_per_m2": 6.61, "asymmetry": 0.0}, "Se3": {"Vzz_1e21_V_per_m2": 3.63, "asymmetry": 0.0}, "Se4": {"Vzz_1e21_V_per_m2": -18.5, "asymmetry": 0.23}}}, "structure": {"cell": {"a": 7.189, "c": 20.011}, "sites": [["Hg", "9b", 0.0069, 0.2966, 0], ["Al", "3a", 0, 0, 0.1674], ["Al", "3a", 0, 0, 0.5019], ["Se", "3a", 0, 0, 0.2858], ["Se", "3a", 0, 0, 0.6217], ["Se", "3a", 0, 0, 0.9269], ["Se", "9b", 0.0228, 0.333, 0.1308]], "relaxed_in": "r²SCAN+rVV10", "starting_structure": "a calculated one, made by putting other elements into a structure from the Materials Project or the Crystallography Open Database and relaxing it with the learned potential PET-OMat"}, "ground_state": {"method": "r²SCAN+rVV10", "program": "dft", "energy_above_hull_meV_per_atom": 50, "magnetic_order": "none"}, "run_times": {"this_property": ["r²SCAN+rVV10 single point with electric field gradients (11 atoms, 162 k-points): 50 s on 4 vCPUs (Intel Xeon)."]}}